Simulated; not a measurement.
{"formula": "Cr2CoIr8", "space_group": "C2/m", "property": "Mössbauer parameters", "of": {"nucleus": "193Ir"}, "method": {"name": "r²SCAN", "program": "dft", "known_error": "These runs use the DFT code's usual PAW data, as the ground state did."}, "notes": ["The hyperfine field rests on the calculated magnetic order, leaves out its orbital and dipolar parts, which can be as large, and isn't given as a value. It has hardly been tested at this nucleus, and may be several times off.", "Spin–orbit coupling is left out, which can move the gradients at and beside Ir. In our tests it moved some heavy elements' by next to nothing, and Bi's in Bi₂Se₃ by over half.", "The gradients are those of the magnetic state, whose order, uneven filling of the orbitals or slight distortion can give a site a gradient or an asymmetry that the structure's symmetry forbids.", "Where the asymmetry is near 1, the signs and Vzz's axis say little.", "The remaining notes are on the crystal's structure and ground state.", "r²SCAN puts the magnetic metals Cr, Fe and Co too low in energy beside many of their compounds, so one that has been made can seem unstable, most of all where that element is among its competing phases.", "r²SCAN can give a metal moments that are too large, or that the real one lacks, and can choose the wrong order."], "values": {"sites": {"Ir1": {"isomer_shift_mm_per_s": 0.55, "quadrupole_splitting_mm_per_s": 0.86, "Vzz_1e21_V_per_m2": 5.52, "asymmetry": 0.26, "Vzz_axis": "at 59° to its shortest bond (to Cr)", "contact_hyperfine_field_T": null}, "Ir2": {"isomer_shift_mm_per_s": 0.59, "quadrupole_splitting_mm_per_s": 0.76, "Vzz_1e21_V_per_m2": 4.91, "asymmetry": 0.22, "Vzz_axis": "at 33° to its shortest bond (to Ir)", "contact_hyperfine_field_T": null}, "Ir3": {"isomer_shift_mm_per_s": 0.62, "quadrupole_splitting_mm_per_s": -0.96, "Vzz_1e21_V_per_m2": -5.65, "asymmetry": 0.82, "Vzz_axis": "at 86° to its shortest bond (to Cr)", "contact_hyperfine_field_T": null}, "Ir4": {"isomer_shift_mm_per_s": 0.34, "quadrupole_splitting_mm_per_s": -0.58, "Vzz_1e21_V_per_m2": -3.64, "asymmetry": 0.44, "Vzz_axis": "at 45° to its shortest bond (to Ir)", "contact_hyperfine_field_T": null}}, "mean_isomer_shift_mm_per_s": 0.52}, "structure": {"cell": {"a": 13.678, "b": 3.806, "c": 6.002, "beta": 105.19}, "sites": [["Cr", "4i", 0.2704, 0, 0.3595], ["Co", "2a", 0, 0, 0], ["Ir", "4i", 0.0938, 0, 0.4555], ["Ir", "4i", 0.1816, 0, 0.9068], ["Ir", "4i", 0.3613, 0, 0.8136], ["Ir", "4i", 0.4545, 0, 0.2706]], "relaxed_in": "r²SCAN", "starting_structure": "a calculated one from the Alexandria database"}, "ground_state": {"method": "r²SCAN", "program": "dft", "energy_above_hull_meV_per_atom": 75, "magnetic_order": "antiferromagnetic"}, "notes_on_the_results": {"notes": ["The parameters are for atoms at rest. Velocities are for the γ ray of 73 keV. The splitting has the sign of eQVzz, for the ground level's tabulated quadrupole moment Q of +751 mb (Stone, IAEA, INDC(NDS)-0833, 2021). A site's number counts its element's sites in the structure's order.", "At Ir1 the calculation gives a contact hyperfine field of size 7.0 T.", "At Ir2 the calculation gives a contact hyperfine field of size 2.7 T.", "At Ir3 the calculation gives a contact hyperfine field of size 16.0 T.", "At Ir4 the calculation gives a contact hyperfine field of size 6.6 T.", "By Löwdin's projections in the DFT code, Ir1's d orbitals hold 7.90 electrons, and dxy + dx²−y² − (dxz + dyz)/2 − dz² is −0.02, with z along the axis of Vzz; Ir2's d orbitals hold 7.89 electrons, and dxy + dx²−y² − (dxz + dyz)/2 − dz² is −0.02, with z along the axis of Vzz; Ir3's d orbitals hold 7.90 electrons, and dxy + dx²−y² − (dxz + dyz)/2 − dz² is +0.04, with z along the axis of Vzz. These counts move charge from anions to cations, so they compare only between sites with like neighbours, and to about 0.03 electron. A positive imbalance makes Vzz more positive, but uneven p orbitals, which aren't counted, often outweigh it.", "The isomer shift is against Ir metal, from the density at the nucleus by a straight line that is fitted to the measured shifts of 7 sites. So few sites make the known error itself unsure, and five of them are complex ions, which we calculated in salts of our own choice."]}, "run_times": {"this_property": ["r²SCAN single point with electric field gradients (22 atoms, 648 k-points, spin-polarised): 4.2 min on 16 vCPUs (Intel Xeon).", "r²SCAN single point with electric field gradients on a coarser k-mesh as a check (22 atoms, 294 k-points, spin-polarised): 2.8 min on 16 vCPUs (Intel Xeon).", "r²SCAN single point (22 atoms, 294 k-points, spin-polarised): 6.3 min on 16 vCPUs (Intel Xeon).", "Together these used 3.5 vCPU-hours."]}}